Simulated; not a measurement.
{"formula": "RbAg2AsSe4", "space_group": "I222", "property": "effective masses", "method": {"name": "r²SCAN+rVV10 without spin–orbit coupling or phonons, as the bare bands' conductivity masses, averaged over each edge's carriers at 300 K", "program": "The DFT code and BoltzTraP2 26.3.1"}, "notes": ["A carrier's mass is the harmonic mean over directions.", "The distance to the next band is the least at one k-point, among the states within 0.1 eV of the edge.", "Coordinates of k are in the reciprocal axes of the conventional cell.", "The remaining notes are on the crystal's structure and ground state.", "r²SCAN+rVV10 puts Cu's and Ag's filled d levels too high, so such a compound's gap is typically 0.6 to 1.1 eV too narrow, and can close."], "caution": "Some of these results are doubtful; see the notes after them.", "values": {"electron_mass_mₑ": 0.7, "electron_masses_by_direction_mₑ": {"along c": 0.62, "along a": 0.73, "along b": 0.78}, "electron_density_of_states_mass_mₑ": 0.68, "effective_density_of_conduction_states_at_300_K_per_cm3": 1.4e+19, "conduction_bottom_at": "zone-boundary point k = (0, 0, 1)", "distance_to_the_next_conduction_band_eV": 1.8, "hole_mass_mₑ": 0.4, "hole_masses_by_direction_mₑ": {"along b": 0.34, "along a": 0.36, "along c": 0.56}, "hole_density_of_states_mass_mₑ": 0.39, "effective_density_of_valence_states_at_300_K_per_cm3": 6.2e+18, "valence_top_at": "zone-boundary point k = (0, 0, 1)", "distance_to_the_next_valence_band_eV": 1.14}, "structure": {"cell": {"a": 6.932, "b": 7.406, "c": 8.528}, "sites": [["Rb", "2a", 0, 0, 0], ["Ag", "4j", 0, 0.5, 0.1819], ["As", "2c", 0, 0, 0.5], ["Se", "8k", 0.1918, 0.1882, 0.3448]], "relaxed_in": "r²SCAN+rVV10", "starting_structure": "a calculated one from the Alexandria database"}, "ground_state": {"method": "r²SCAN+rVV10", "program": "dft", "energy_above_hull_meV_per_atom": 21, "magnetic_order": "none"}, "notes_on_the_results": {"notes": ["The gap of these bands, 0.13 eV, is well under HSE06's with spin–orbit coupling, 0.74, so their edges may be other states than the real ones, or have other shapes."], "on_the_method": {"known_error": "These bands' gap is far from HSE06's, which our tests don't cover, and a light band's mass can then be off by a factor of two or more."}}, "run_times": {"this_property": ["r²SCAN+rVV10 single point with band energies, 2 runs (8 atoms, 108 k-points, bands at 51 k-points): 46 to 52 s each on 4 vCPUs (Intel Xeon).", "r²SCAN+rVV10 single point with band energies, 4 runs (8 atoms, 108 k-points): from 20 s to 27 s (both of those: bands at 320 k-points) on 16 vCPUs (Intel Xeon), summing to 92 s.", "BoltzTraP2, band interpolation and Boltzmann transport (8 atoms, 2 bands, 321 irreducible k-points): 13 s on 4 vCPUs (AMD EPYC).", "Together these used 32 vCPU-minutes."]}}